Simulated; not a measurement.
{"formula": "Bi2CoSbO8", "space_group": "Cmmm", "property": "magnetic moments under pressure", "method": {"name": "r²SCAN+U (U = 2.3 eV on Co), from cells of slightly less and more volume with the shape and atoms relaxed, at 0 K", "program": "dft", "known_error": "In our tests of r²SCAN on three strongly magnetic metals, the net moment's fall with pressure was within 12% of the measured one in two of them, but three times too small in YFe₂, and in 29 crystals whose d ln m/d ln V was 1 or more, another meta-GGA found no magnetic order in half, and typically differed by a factor of two in the rest."}, "notes": ["The values leave out spin–orbit coupling.", "The remaining notes are on the crystal's structure and ground state.", "r²SCAN+U can choose the wrong magnetic order, or give one to a crystal that really has none."], "caution": "The crystal's structure or ground state is in some doubt; see the notes after the results.", "structure": {"cell": {"a": 6.785, "b": 6.803, "c": 6.682}, "sites": [["Bi", "4k", 0, 0, 0.2446], ["Co", "2b", 0.5, 0, 0], ["Sb", "2c", 0.5, 0, 0.5], ["O", "4g", 0.205, 0, 0], ["O", "4h", 0.2042, 0, 0.5], ["O", "8n", 0, 0.3157, 0.2668]], "relaxed_in": "r²SCAN+U (U = 2.3 eV on Co)", "starting_structure": "a calculated one from the Alexandria database"}, "values": {"log_moment_slope_with_log_volume": 0.03, "hydrostatic_bulk_modulus_GPa": 162}, "ground_state": {"method": "r²SCAN+U", "program": "dft", "energy_above_hull_meV_per_atom": 90, "magnetic_order": "antiferromagnetic", "kind_of_order_is_decided_in_this_method": false}, "notes_on_the_results": {"notes": ["With 2% less and more volume (steps of 0.02 in ln V), and the shape and atoms relaxed, in the same magnetic order, the pressure changes by +3.39 and −3.07 GPa, which is a bulk modulus of 162 GPa. Each 1% of volume changes a by 0.42%, b by 0.38% and c by 0.20%.", "The integral of the spin density's size, which is 0.26 μB per atom, changes by −0.07% when squeezed and by +0.06% when stretched, so d ln m/d ln V is 0.03.", "The remaining notes are on the crystal's structure and ground state.", "The magnetic order is undecided, since the lowest states are too close to rank with confidence.", "The crystal comes out as a metal with its U, which suits insulators: a U favours moments, and an order of charges or orbitals that would open a gap can be missed."]}, "run_times": {"this_property": ["r²SCAN+U relaxation in a fixed cell, 6 runs (24 atoms, 300 k-points, spin-polarised): from 45 s (2 steps) to 96 s (5 steps) on 16 vCPUs (AMD EPYC), summing to 6.7 min."]}}